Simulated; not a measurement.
{"series": "Substitutional Co at the 30° Shockley partial in diamond-cubic elements", "what_changes": "the host", "about": "These values are gathered from the members' own records, and the series may have further members that aren't given here. A pair of members is compared in the methods that have both. The methods disagree on it if two put it in opposite orders, each by more than any stated margin, and it's otherwise too close to tell if one is within that margin. Signs are counted likewise. A percentage is null where the mean size is within the margin. Agreement between methods doesn't show that they're right.", "quantities": [{"quantity": "the binding energy at the best place found, with the Fermi level at mid-gap unless a note says otherwise, in eV (positive for attraction)", "methods_and_checks": ["Plane-wave PAW DFT, on periodic arrays of dislocations 1 to 4 nm apart. r²SCAN relaxed the structures, and the other methods are single points. This kind of calculation missed its small check against measurements. In Si, r²SCAN binds neutral O 44% and neutral B 90% more strongly than measured, and neutral Au 53% more weakly, though measurements average over sites. A weaker check of sites, mostly against images of nitride alloys, passed with 9 of 10: in eight cases in GaN, AlN and diamond (four from one experiment) r²SCAN puts the solute on the observed side of the core, as its size alone would, and in GaN it picks the dislocation that gathers more Al, but not the one that gathers more Mg. Binding energies in other hosts, and the charge levels, are unchecked."], "members": [{"member": "diamond", "note": "Its charge is −1 at the core and 0 in the perfect crystal.", "r²SCAN": 2.52, "HSE06": 2.68, "dielectric-dependent r²SCAN hybrid": 2.71}, {"member": "Si", "note": "Its charge is −1 at the core and −1 in the perfect crystal. Its record lists doubts.", "r²SCAN": 0.72, "HSE06": 0.99, "dielectric-dependent r²SCAN hybrid": 0.85}, {"member": "Ge", "note": "Its charge is −1 at the core and −2 in the perfect crystal. Its record lists doubts.", "r²SCAN": 0.66, "HSE06": 0.68, "dielectric-dependent r²SCAN hybrid": 0.66}], "agreement": {"margin": 0.03, "all methods": {"on_each_member's_sign": {"agree": 3, "disagree": 0}, "on_each_pair's_order": {"agree": 3, "disagree": 0}}, "HSE06 against r²SCAN": {"on_each_member's_sign": {"agree": 3, "disagree": 0}, "on_each_pair's_order": {"agree": 3, "disagree": 0}, "mean_difference": 0.15, "mean_absolute_difference_as_percent_of_the_mean_size": 11.5, "mean_absolute_difference_in_changes_between_members_as_percent_of_their_mean_size": 13.4}, "dielectric-dependent r²SCAN hybrid against r²SCAN": {"on_each_member's_sign": {"agree": 3, "disagree": 0}, "on_each_pair's_order": {"agree": 3, "disagree": 0}, "mean_difference": 0.107, "mean_absolute_difference_as_percent_of_the_mean_size": 8.2, "mean_absolute_difference_in_changes_between_members_as_percent_of_their_mean_size": 10.2}}}]}